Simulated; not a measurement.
{"formula": "YZrCu", "space_group": "Cmcm", "property": "plasma frequency and Fermi velocity", "method": {"name": "r²SCAN", "program": "The DFT code and BoltzTraP2 26.3.1", "known_error": "In our tests on 28 metals, its plasma frequencies missed the measured ones by 13% in the median and were mostly too high, most of all in the magnets Fe and FeSn, at 1.7 and 2.6 times the measured."}, "notes": ["BoltzTraP2 interpolated the bands from 704 irreducible k-points. The sums over the Fermi surface are at 300 K, without spin–orbit coupling. The plasma frequency is Drude's, unscreened. All electrons are taken to have one mean free path λ, which isn't calculated. Correlations that make electrons heavier are left out."], "values": {"plasma_frequency_eV": 3.08, "rms_fermi_velocity_1e5_m_per_s": 2.62, "resistivity_times_mean_free_path_1e-16_ohm_m2": 15.3, "lowest_plasma_frequency_eV": 2.83, "highest_plasma_frequency_eV": 3.26, "resistivity_times_mean_free_path_along_best_axis_1e-16_ohm_m2": 14.4, "resistivity_times_mean_free_path_along_worst_axis_1e-16_ohm_m2": 17.4}, "structure": {"cell": {"a": 3.406, "b": 17.425, "c": 4.432}, "sites": [["Y", "4c", 0, 0.0947, 0.25], ["Zr", "4c", 0, 0.2873, 0.25], ["Cu", "4c", 0, 0.458, 0.25]], "relaxed_in": "r²SCAN", "starting_structure": "a calculated one from the Alexandria database"}, "ground_state": {"method": "r²SCAN", "program": "dft", "energy_above_hull_meV_per_atom": 96, "magnetic_order": "none"}, "notes_on_the_results": {"notes": ["The plasma frequency is 3.26 eV along c, 3.15 along a and 2.83 along b, with a root mean square of 3.08. On their own k-mesh, these sums have 1.16 states per eV and atom at the Fermi level.", "The resistivity times λ is 14.4 × 10⁻¹⁶ Ω m² along a, 14.4 along c and 17.4 along b, with a harmonic mean of 15.3."]}, "run_times": {"this_property": ["r²SCAN single point with band energies (6 atoms, 384 k-points, bands at 108 k-points): 28 s on 4 vCPUs (Intel Xeon).", "r²SCAN single point with band energies, 4 runs (6 atoms, 384 k-points): from 6 s (bands at 320 k-points) to 19 s (bands at 704 k-points) on 16 vCPUs, summing to 45 s.", "BoltzTraP2, band interpolation and Boltzmann transport, 3 runs (6 atoms, 7 bands): from 3 s (108 irreducible k-points) to 7 s (704 irreducible k-points) on 4 vCPUs (AMD EPYC), summing to 17 s.", "Together these used 15 vCPU-minutes."]}}